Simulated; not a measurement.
{"formula": "SrZnSi2", "space_group": "Cmcm", "property": "plasma frequency and Fermi velocity", "method": {"name": "r²SCAN", "program": "The DFT code and BoltzTraP2 26.3.1", "known_error": "In our tests on 28 metals, its plasma frequencies missed the measured ones by 13% in the median and were mostly too high, most of all in the magnets Fe and FeSn, at 1.7 and 2.6 times the measured."}, "notes": ["BoltzTraP2 interpolated the bands from 1454 irreducible k-points. The sums over the Fermi surface are at 300 K, without spin–orbit coupling. The plasma frequency is Drude's, unscreened. All electrons are taken to have one mean free path λ, which isn't calculated. Correlations that make electrons heavier are left out."], "values": {"plasma_frequency_eV": 4.65, "rms_fermi_velocity_1e5_m_per_s": 8.11, "resistivity_times_mean_free_path_1e-16_ohm_m2": 20.3, "lowest_plasma_frequency_eV": 2.11, "highest_plasma_frequency_eV": 5.56, "resistivity_times_mean_free_path_along_best_axis_1e-16_ohm_m2": 14.6, "resistivity_times_mean_free_path_along_worst_axis_1e-16_ohm_m2": 64.7}, "structure": {"cell": {"a": 4.567, "b": 17.519, "c": 4.114}, "sites": [["Sr", "4c", 0, 0.1029, 0.25], ["Zn", "4c", 0, 0.3258, 0.25], ["Si", "4c", 0, 0.4649, 0.25], ["Si", "4c", 0, 0.7527, 0.25]], "relaxed_in": "r²SCAN", "starting_structure": "a calculated one from the Alexandria database"}, "ground_state": {"method": "r²SCAN", "program": "dft", "energy_above_hull_meV_per_atom": 69, "magnetic_order": "none"}, "notes_on_the_results": {"notes": ["The plasma frequency is 5.56 eV along a, 5.42 along c and 2.11 along b, with a root mean square of 4.65. On their own k-mesh, these sums have 0.26 states per eV and atom at the Fermi level.", "The resistivity times λ is 14.6 × 10⁻¹⁶ Ω m² along c, 15.8 along a and 64.7 along b, with a harmonic mean of 20.3."]}, "run_times": {"this_property": ["r²SCAN single point with band energies (8 atoms, 270 k-points, bands at 88 k-points): 13 s on 4 vCPUs (AMD EPYC).", "r²SCAN single point with band energies, 6 runs (8 atoms, 270 k-points): from 5 s (bands at 216 k-points) to 19 s (bands at 1,454 k-points) on 16 vCPUs, summing to 64 s.", "BoltzTraP2, band interpolation and Boltzmann transport, 4 runs (8 atoms, 5 bands): from 8 s (88 irreducible k-points) to 19 s (1,454 irreducible k-points) on 4 vCPUs (AMD EPYC), summing to 45 s.", "Together these used 21 vCPU-minutes."]}}